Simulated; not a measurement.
{"formula": "In2Cr3F8", "space_group": "P-1", "property": "relaxed structure and formation energy", "method": {"name": "r²SCAN+U+rVV10 (U = 1 eV on Cr)", "program": "dft", "known_error": "On oxides and halides with a U in our tests, it missed measured formation enthalpies by 0.03 eV per atom and volumes by 2% on average; but in 131 F-rich crystals, r²SCAN+rVV10, mostly without a U, made every volume smaller than the measured one, by 6% on average. Its competing phases and elements may have used any of our builds. Put on one zero, their energies agreed within 0.13 meV per atom in nine of ten, but about one magnetic run in fifty ended in another state."}, "notes": ["A learned potential took the relaxation's first steps, and DFT finished it. No distortion of lower symmetry was looked for, except any that an order of spins or orbitals brings, so the crystal may be unstable against one.", "The hull is built from a list of measured and predicted phases of these elements, in the same method. Most of those were relaxed by a learned potential and then loosely by DFT, which in a few left the potential's cell as it was.", "The energies of the metals with a U, and of O₂, F₂ and Cl₂, each have a shift that is fitted to measured formation enthalpies.", "In our tests on fluorides of Cr and Co, the method favoured the metal's higher valence by about 0.2 eV per metal atom, which bears on the energy above the hull.", "A label such as Cr1 counts that element's sites, in the structure's order.", "The formation energy is relative to fcc In, Cr's fitted energy and F₂'s fitted energy.", "Our list of phases has no other structure of this formula, so none was compared.", "Its gap is called direct or indirect in the zone of the magnetic cell, which is twice as large as the crystal's primitive cell and folds its bands.", "In our tests on five chlorides and bromides, the gap in r²SCAN with a U was up to 1.5 eV too narrow. We have tested no fluoride, whose gap may be several eV too narrow.", "r²SCAN+U+rVV10 can choose the wrong magnetic order, or give one to a crystal that really has none."], "caution": "Some of these results are doubtful; see the notes after them.", "values": {"formation_energy_eV_per_atom": -2.351, "energy_above_hull_meV_per_atom": 148, "band_gap_eV": 1.67, "gap_is_direct": true, "least_direct_gap_eV": 1.67, "density_g_per_cm3": 4.08, "volume_Å3_per_atom": 16.83, "magnetic_order": "antiferromagnetic", "kind_of_order_is_decided_in_this_method": true, "net_moment_μB_per_formula_unit": 0.0, "dimensions_of_bonding": 2, "is_polar": false, "nearest_neighbours_Å": {"Cr–F": 1.91, "In–F": 2.25}, "neighbours": {"In": "3 F (1 at 2.25, 1 at 2.30 and 1 at 2.53 Å) [distorted InF₃ trigonal pyramid]", "Cr1": "6 F (2 at 2.00, 2 at 2.01 and 2 at 2.33 Å) [CrF₆ octahedron, uneven bonds, angles 78 to 102°]", "Cr2": "5 F (4 at 1.91 to 2.00 and 1 at 2.38 Å) and 1 Cr at 2.77 Å [distorted CrF₅ square pyramid]", "F1": "2 Cr at 1.99 and 2.01 Å (99° apart) and 1 In at 2.53 Å", "F2": "2 Cr at 1.94 and 2.33 Å and 1 In at 2.30 Å", "F3": "3 Cr (2 at 2.00 and 1 at 2.38 Å, the nearest two 99° apart)", "F4": "1 Cr at 1.91 Å and 1 In at 2.25 Å (Cr–F–In 141°)"}, "shortest_distances_of_other_pairs_Å": {"In–In": 3.41, "In–Cr": 3.85}, "lowest_mixture_of_other_formulas": [{"formula": "CrF3", "space_group": "R-3c", "share_of_atoms": 0.821, "formation_energy_eV_per_atom": -3.045, "structure_is_from": "the Materials Project"}, {"formula": "In", "share_of_atoms": 0.154}, {"formula": "Cr", "share_of_atoms": 0.026}], "energy_above_that_mixture_meV_per_atom": 148}, "structure": {"cell": {"a": 5.44, "b": 5.856, "c": 7.681, "alpha": 66.29, "beta": 84.86, "gamma": 77.6}, "sites": [["In", "2i", 0.0996, 0.678, 0.5995], ["Cr", "1a", 0, 0, 0], ["Cr", "2i", 0.4672, 0.2513, 0.0614], ["F", "2i", 0.203, 0.8902, 0.8048], ["F", "2i", 0.1727, 0.3642, 0.9003], ["F", "2i", 0.3339, 0.8628, 0.1306], ["F", "2i", 0.2896, 0.3027, 0.2722]], "relaxed_in": "r²SCAN+U+rVV10 (U = 1 eV on Cr)", "before_relaxation": {"source": "a calculated one from the Alexandria database", "space_group": "P-1", "cell": {"a": 5.549, "b": 6.854, "c": 7.512, "alpha": 64.42, "beta": 86.3, "gamma": 83.92}, "sites": [["In", "2i", 0.0212, 0.6817, 0.6269], ["Cr", "1a", 0, 0, 0], ["Cr", "2i", 0.4991, 0.2571, 0.0031], ["F", "2i", 0.1842, 0.8499, 0.8392], ["F", "2i", 0.1947, 0.3302, 0.8439], ["F", "2i", 0.3149, 0.8993, 0.1515], ["F", "2i", 0.3432, 0.3958, 0.1756]]}}, "notes_on_the_results": {"notes": ["The crystal's relaxation moved far from the starting structure.", "Through its 3 F, In shares corners with 5 Cr. Through its 6 F, Cr1 shares edges with 4 Cr, and corners with 4 In. Through its 5 F, Cr2 shares edges with 3 Cr, and corners with 3 In.", "The strongest bonds, judged by their lengths, form layers, and the shortest contact between those is In–F at 3.40 Å.", "The lowest calculated mixture of competing phases rests on the fitted energy of Cr, with which that metal's compounds are usually off by 0.1 eV for each of its atoms, and seldom by over 0.3. Alloys and other metal-rich compounds of Cr are left out in r²SCAN+U+rVV10, and one of them might lower the mixture.", "Occupations of the d shells' natural orbitals, out of 1 for each spin, with U = 1 eV on Cr: Cr1, majority 0.99 × 3, 0.96, 0.17 and minority 0.13, 0.07, 0.05, 0.04, 0.03; Cr2, majority 0.99, 0.98 × 2, 0.85, 0.20 and minority 0.15, 0.11, 0.06, 0.05, 0.04.", "The electrons with a U may settle in several states, and this is the lowest that a search found in this cell."]}, "run_times": {"relaxation_and_ground_state": ["The learned potential PET-OMat, first guess at the structure, which DFT may not use (13 atoms): 10 s on 4 vCPUs (AMD EPYC).", "r²SCAN+U+rVV10 single point, 45 runs (spin-polarised): from 5 s (13 atoms, 36 k-points) to 20 s (13 atoms, 144 k-points, light settings) on 16 vCPUs (AMD EPYC), summing to 8.2 min.", "r²SCAN+U+rVV10 search for the lowest filling of the orbitals (13 atoms, 12 k-points, spin-polarised, light settings): 67 s on 4 vCPUs (AMD EPYC).", "r²SCAN+U+rVV10 search for the lowest filling of the orbitals, 2 runs (26 atoms, 8 k-points, spin-polarised, light settings): 15 to 37 s each on 16 vCPUs (AMD EPYC).", "r²SCAN+U+rVV10 relaxation, 13 runs (spin-polarised): from 14 s (13 atoms, 175 k-points, 2 steps) to 56 s (13 atoms, 192 k-points, 5 steps) on 16 vCPUs, summing to 7.4 min.", "r²SCAN+U+rVV10 single point with band energies, 3 runs (26 atoms, 96 k-points, spin-polarised): from 34 s (bands at 45 k-points) to 45 s (bands at 118 k-points) on 16 vCPUs (AMD EPYC), summing to 1.9 min.", "Together these used 5.0 vCPU-hours."]}}